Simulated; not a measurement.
{"formula": "VSb3(PO4)6", "space_group": "R3", "property": "band gap", "method": {"name": "HSE06, without phonons or spin–orbit coupling, but for the values that name the coupling", "program": "dft", "known_error": "In our tests on seven magnetic oxides of Ti or V, HSE06's gap was 0.9 to 2.2 eV wider than the measured one."}, "notes": ["The least direct gap is taken within one spin.", "Excitations within a partly filled d shell can absorb light far below this gap.", "That is with the moments along c, and is only an estimate, since a magnet's band edges may be other states in the two methods.", "Coordinates of k are in the reciprocal axes of the conventional cell.", "The remaining notes are on the crystal's structure and ground state.", "r²SCAN+U can choose the wrong magnetic order, or give one to a crystal that really has none."], "caution": "The crystal's structure or ground state is in some doubt; see the notes after the results.", "structure": {"cell": {"a": 8.324, "c": 22.268}, "sites": [["V", "3a", 0, 0, 0.0041], ["Sb", "3a", 0, 0, 0.2146], ["Sb", "3a", 0, 0, 0.5002], ["Sb", "3a", 0, 0, 0.7094], ["P", "9b", 0.0026, 0.2859, 0.106], ["P", "9b", -0.0022, 0.713, 0.6087], ["O", "9b", 0.0808, 0.219, 0.7601], ["O", "9b", -0.0071, 0.8013, 0.5483], ["O", "9b", 0.081, 0.22, 0.058], ["O", "9b", -0.0236, 0.806, 0.2692], ["O", "9b", 0.1444, 0.4598, 0.8338], ["O", "9b", 0.1899, 0.7536, 0.6224], ["O", "9b", 0.1996, 0.7539, 0.3251], ["O", "9b", 0.1299, 0.497, 0.1152]], "relaxed_in": "r²SCAN+U (U = 1 eV on V)", "starting_structure": "a calculated one from the Materials Project"}, "values": {"band_gap_eV": 2.93, "gap_type": "indirect, but nearly direct", "valence_top_at": "zone-boundary point k = (0.5, 0, 0.5)", "conduction_bottom_at": "Γ", "least_direct_gap_eV": 2.94, "least_direct_gap_at": "Γ", "band_gap_with_spin_orbit_eV": 2.93, "sizes_of_the_largest_moments_within_atomic_spheres_μB": {"V": 1.56}}, "ground_state": {"method": "r²SCAN+U", "program": "dft", "energy_above_hull_meV_per_atom": 0, "band_gap_eV": 1.7, "band_gap_with_spin_orbit_eV": 1.7, "magnetic_order": "ferromagnetic", "kind_of_order_is_decided_in_this_method": false}, "notes_on_the_results": {"notes": ["Both edges belong to the majority spin.", "Spin–orbit coupling doesn't change the gap in r²SCAN+U on this structure, and so is taken not to change HSE06's.", "The remaining notes are on the crystal's structure and ground state.", "The crystal's relaxation moved far from the starting structure.", "The magnetic order is undecided, since the lowest states are too close to rank with confidence. The spins lie 8.3 Å or more apart and hardly couple, so they would be paramagnetic at all but the lowest temperatures."]}, "run_times": {"this_property": ["HSE06 single point with band energies (34 atoms, 16 k-points, bands at 2 k-points, spin-polarised): 1.9 min on 16 vCPUs (AMD EPYC)."]}}